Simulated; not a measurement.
{"formula": "Be5Te3Se2", "space_group": "I-4m2", "property": "piezoelectric response", "method": {"name": "r²SCAN, from the Berry phases and stresses of strained cells, the Born charges and the vibrations at Γ, at 0 K", "program": "dft", "known_error": "In our tests of r²SCAN on three crystals like wurtzite, d₃₃ was 2 to 20% from the measured one, and a soft crystal's coefficients, or those whose electrons' and atoms' parts largely cancel, can be much further off."}, "notes": ["The coefficients are the independent ones of one domain, in Voigt's notation, with x along a and y in the plane of a and b. e is for a held strain, and d for a free crystal.", "The values leave out spin–orbit coupling.", "The remaining notes are on the crystal's structure and ground state.", "The gap in r²SCAN is typically 20 to 30% too narrow, by our tests.", "With spin–orbit coupling a gap in r²SCAN is usually too narrow, so it needn't be nearer the real one than the gap without."], "values": {"largest_longitudinal_e_C_per_m2": 0.32, "largest_longitudinal_d_pC_per_N": 2.8, "largest_shear_d_pC_per_N": 4.9, "size_of_hydrostatic_d_pC_per_N": 0.0, "largest_longitudinal_g_mV_m_per_N": 37.9, "largest_thickness_coupling_k2_percent": 1.0, "largest_shear_thickness_coupling_k2_percent": 1.8, "largest_clamped_film_e31f_C_per_m2": 0.28, "largest_harvesting_figure_GPa": 1.1, "e_C_per_m2": {"e15": 0.28, "e31": 0.28}, "d_pC_per_N": {"d15": 4.9, "d31": 2.4}, "elastic_constants_GPa": {"C11": 137, "C12": 20.1, "C13": 43.4, "C33": 110, "C44": 57.5, "C66": 35.5}}, "structure": {"cell": {"a": 3.871, "c": 27.197}, "sites": [["Be", "2a", 0, 0, 0], ["Be", "4e", 0, 0, 0.1968], ["Be", "4e", 0, 0, 0.4098], ["Te", "2c", 0, 0.5, 0.25], ["Te", "4f", 0, 0.5, 0.6437], ["Se", "4f", 0, 0.5, 0.0451]], "relaxed_in": "r²SCAN", "starting_structure": "a calculated one, made by putting other elements into a structure from the Materials Project or the Crystallography Open Database and relaxing it with the learned potential PET-OMat"}, "ground_state": {"method": "r²SCAN", "program": "dft", "energy_above_hull_meV_per_atom": 34, "magnetic_order": "none"}, "notes_on_the_results": {"notes": ["The longitudinal e is largest in size along (x, y, z) = (0.82, 0.00, 0.58), at +0.32 C/m². Of that, +0.69 comes from the electrons with the atoms held, and −0.37 from the atoms' shifts, to which the vibration at 479 cm⁻¹ (94% Be, by kinetic energy) gives −0.21.", "A plate's most nearly longitudinal thickness vibration has a coupling k² of up to 1.0%, with the plate's normal along (x, y, z) = (0.81, 0.00, 0.58). Along it, the static permittivity with the cell held is 8.1, and the stiffness against stretching is 143 GPa. A shear thickness vibration's k² is up to 1.8%, with the normal along a. Its motion is along (x, y, z) = (0.00, 0.00, 1.00), with an e of 0.28 C/m² in size and a stiffness at zero field of 57.5 GPa. The static permittivity along that normal is 8.2.", "In a film that its substrate holds in the plane, the transverse coefficient e₃₁,f, which is the charge on its faces for a stretch in the plane, is up to 0.28 C/m² in size, with the film's normal along the lattice's [110]. With that normal, e₃₁,f is −0.28 C/m² for a stretch along (x, y, z) = (−0.50, 0.50, 0.71), against +0.28 for one across that. Of the −0.28, −0.60 comes from the electrons with the atoms held, and +0.32 from the atoms' shifts, to which the vibration at 479 cm⁻¹ (94% Be, by kinetic energy) gives +0.27. The harvesting figure e₃₁,f²/ε is up to 1.1 GPa, with the normal along the lattice's [110], where the film's relative permittivity is 8.2.", "In size, the largest longitudinal d is 2.8 pC/N, along (x, y, z) = (0.82, 0.00, 0.58). The largest voltage coefficient g of a plate with electrodes on its faces, which is d over the free crystal's permittivity, both along its normal, is 37.9 mV m/N, along (x, y, z) = (0.81, 0.00, 0.58). The largest shear coefficient of any cut is 4.9 pC/N in size, with the field along a, and the shear in a plane that contains the field. The crystal isn't polar, so an equal pressure on all sides gives no polarisation."]}, "run_times": {"this_property": ["r²SCAN DFPT Γ-point phonons, permittivity and Born charges with their ground state (10 atoms, 81 k-points, further k-points of its own for the field's response): 34 s on 16 vCPUs (AMD EPYC).", "r²SCAN single point with Berry-phase polarisation, 3 runs (10 atoms, 7×7×7 k-mesh): 42 to 59 s each on 4 vCPUs (AMD EPYC), summing to 2.6 min.", "r²SCAN single point with Berry-phase polarisation, 2 runs (10 atoms, 7×7×7 k-mesh): 27 to 29 s each on 16 vCPUs (AMD EPYC).", "Together these used 35 vCPU-minutes."]}}